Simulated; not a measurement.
{"formula": "Ca2HfO4", "space_group": "Pbam", "property": "point defect", "of": {"defect": "Hf on Ca's site"}, "method": {"name": "r²SCAN supercell at one k-point, searched from several starting structures in PBEsol, relaxed in VASP, given its energies by single points in our DFT code, corrected for its size, and set against HSE06's band edges", "program": "VASP 6.6.1 for the supercells' structures, with our DFT code for their energies, our DFT code for the band edges and the permittivity, and pydefect 0.10.1 for the correction", "known_error": "This sort of defect wasn't checked systematically, but donors' levels deeper than 0.1 eV were 0.4 eV from measured ones on average, and anion vacancies' 0.6 eV; formation energies were 0.5 eV off for Schottky and Frenkel pairs, nearly all in halides, and a like calculation of neutral oxygen vacancies was 0.8 eV off. All those tests but the oxygen vacancies' had VASP's energies for the supercells, and not our DFT code's. The cells weren't relaxed again in our DFT code, which would usually change the energies only slightly."}, "notes": ["Charges from +2 to 0 were calculated, in a supercell of 84 atoms whose images lie 11.3 Å apart. There, at one mean-value k-point, away from Γ, VASP relaxed ten defect structures with PBEsol, and then, with r²SCAN, the best at each charge that the defect held. A relaxation stops, often at its first step in the second functional, once it is predicted to gain under 4 meV more in the first or 8 meV in the second, and that gain is counted. One that runs out of steps may have up to 50 meV left. The size correction (after Kumagai and Oba) uses a static permittivity of 12 to 23 by axis.", "Where Hf has a partly filled d or f shell, its levels are less sure, since r²SCAN misplaces such a shell.", "Each charge's spin was chosen at a k-point that splits degenerate levels, and in PBEsol unless another came close there, so a higher one may be the true one. Only the nearest neighbours are listed, so longer bonds may be left out. HSE06 often makes so wide a gap too narrow, by a few tenths of an eV or, in the widest, by over 2 eV, so levels may lie further from one edge or both than is given, and one just inside the true gap may be missed. The edges' error also passes into the formation energies of charged states, and of those with a shallow or localised carrier.", "The remaining notes are on the crystal's structure and ground state.", "The gap in r²SCAN is typically 20 to 30% too narrow, by our tests."], "caution": "Some of these results are doubtful; see the notes after them.", "structure": {"cell": {"a": 5.709, "b": 9.847, "c": 3.263}, "sites": [["Ca", "4g", 0.0668, 0.3195, 0], ["Hf", "2b", 0, 0, 0.5], ["O", "4g", 0.2278, 0.0444, 0], ["O", "4h", 0.1378, 0.8065, 0.5]], "relaxed_in": "r²SCAN", "starting_structure": "a calculated one from the Materials Project"}, "values": {"host_band_gap_eV": 5.47, "stable_charges": [2, 1], "further_charges_may_be_stable": true, "transition_levels": [{"charges": "+2/+1", "above_valence_band_eV": null, "below_conduction_band_eV": null}], "formation_energy_with_fermi_level_at_valence_band_top_eV": {"+2": -7.54, "+1": null}, "formation_energy_with_fermi_level_in_mid_gap_eV": -2.07, "growth_for_these_energies": {"favours_the_defect": "most", "chemical_potentials_from_elements_at_0_K_eV": {"Hf": 0.0, "Ca": -0.52}, "in_equilibrium_with": ["elemental Hf", "solid CaO from the Materials Project", "solid CaHfO₃ from the Materials Project"]}, "opposite_growth": {"chemical_potentials_from_elements_at_0_K_eV": {"Hf": -9.63, "Ca": -5.34}, "in_equilibrium_with": ["O₂ gas at 1000 K and 1 bar", "solid CaO from the Materials Project", "solid CaHfO₃ from the Materials Project"], "adds_to_formation_energy_eV": 4.81}, "unpaired_electrons": {"+2": 0, "+1": 1}}, "ground_state": {"method": "r²SCAN", "program": "our DFT code", "energy_above_hull_meV_per_atom": 3, "magnetic_order": "none"}, "notes_on_the_results": {"notes": ["Aligned by the mean electrostatic potential, HSE06's valence-band top lies 0.73 eV below r²SCAN's, and its conduction-band bottom 0.34 eV above r²SCAN's, whose gap is 4.40 eV with the supercell's settings. These values leave out spin–orbit coupling, which hardly changes the ground state's gap. Unless it is said below, a deep level stays put while those edges move, so its depth changes by that edge's shift.", "The formation energies and levels are from single points in our DFT code with r²SCAN, at the same k-point, on the structures that VASP relaxed: the perfect cell's and the defect's at charges of +2, +1 and 0, and also as the trapped electron distorts it. The elements' energies are our DFT code's too, as the chemical potentials are. The structures, the spins, the orbitals that decide which states count, the band masses and the relaxation that follows a capture are VASP's. So are r²SCAN's own gap and band edges above.", "It isn't known whether the defect can turn negative.", "At a charge of +2, it has 7 O at 2.12 to 2.87 Å, where Ca had 7 O at 2.35 to 2.86 Å. At a charge of +1 the defect has the localised electron. 51% of its orbital is on one Hf, with 8% on one Ca nearby. The Hf's 7 bonds to O, of 2.12 to 2.87 Å, change by between −0.01 and +0.17 Å.", "These energies put the crystal 3 meV per atom above its competing phases of other formulas, which is within the functional's error, so it is taken as level with them, which narrows the chemical potentials' range or fixes them.", "The following capture's numbers are only for information, and aren't settled, since the energy of one of its two charges isn't. At a charge of +1 the defect can capture a hole from the valence-band top, which frees 4.69 eV. The atoms then move, by 2.3 amu^½ Å in mass-weighted distance, and give 1.07 eV to phonons, so the emission peaks at 3.62 eV. Of that relaxation, 0.40 eV is the correction for the cell's size, mostly for the ions' polarisation beyond it. The motion and its forces are only those within the cell. By the forces that set off that motion, the phonons' mean energy is 59 meV, and so the Huang–Rhys factor is 18. That makes the band 0.59 eV wide at half its height in the cold, and 0.66 eV at 300 K. The two states' parabolas cross 3.1 eV up, which is the classical barrier to capture without light. Any error in HSE06's gap passes into these energies.", "These further numbers aren't settled. A state at a charge of 0 isn't counted, since this method can't put a further, loosely held electron on the same footing as the trapped first one. If it is counted, then by r²SCAN's own states, at +2, +1 and 0, without the trapped one, (+1/0) lies 0.02 eV inside the conduction band. A carrier in a wide orbital is counted from its band edge there, and moves with it from r²SCAN to HSE06. The energy of so spread an electron depends on the cell. At its one k-point, the perfect crystal's lowest empty level lies 0.26 eV above the conduction-band bottom.", "At a charge of +1 the electron is loosely trapped. In our tests such ones came out up to 1.1 eV deeper than in HSE06, so that charge's energy and levels aren't settled. Whether a charge more negative than +1 is stable isn't known, since that turns on an energy that this method can't give.", "These numbers aren't settled, and are only for information. With the Fermi level at the valence-band top, the formation energy came out at −2.84 eV at a charge of +1 and 2.59 eV or less at 0. A bound isn't a run's energy, but that of the next charge with a weakly bound carrier added. A localised carrier's energy is from an orbital of the distorted cell without it, and moves with its band edge from r²SCAN to HSE06. Counted from the valence-band top, the runs put the level (+2/+1) at 4.69 eV.", "O₂ is taken as no richer than at 1000 K and 1 bar, and all else is at 0 K. With the Fermi level less than 3.77 eV above the valence-band top its energy is below zero, so it would form until it had pushed the Fermi level back.", "The remaining notes are on the crystal's structure and ground state.", "Learned potentials relaxed some other structures of this formula and put them higher, and DFT didn't calculate them, so one may still be lower."]}, "run_times": {"this_property": ["Our DFT code, r²SCAN single point, 6 runs: from 6 s (14 atoms, 60 k-points) to 61 s (84 atoms, 1 k-point, spin-polarised, charged cell) on 4 vCPUs, summing to 3.7 min.", "Our DFT code, HSE06 single point with band energies (14 atoms, 30 k-points, bands at 2 k-points): 39 s on 16 vCPUs (AMD EPYC).", "Our DFT code, r²SCAN single point with band energies, 2 runs (14 atoms, 135 k-points): 11 s (bands at 4 k-points) and 33 s (bands at 16 k-points) on 4 vCPUs.", "Our DFT code, r²SCAN DFPT Γ-point phonons, permittivity and Born charges with their ground state (14 atoms, 60 k-points, further k-points of its own for the field's response): 1.9 min on 4 vCPUs (Intel Xeon 6975P-C).", "pydefect, finite-size charge corrections, 14 runs: 2 to 5 s each on 4 vCPUs, summing to 43 s.", "Its runs, timed or not, include those on the perfect crystal, and any on an element, but not those behind its hull of competing phases."]}}